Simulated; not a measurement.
{"formula": "Ti4Nb4Mo", "space_group": "I4/mmm", "property": "electric field gradients and quadrupole couplings", "method": {"name": "r²SCAN", "program": "dft", "known_error": "In our tests on 74 crystals, 83 quadrupole couplings of various elements lay typically 10% from the measured ones, and within 25% four times in five, though small ones can be far off."}, "notes": ["The gradients are for atoms at rest. Vzz is the tensor's principal value of largest size. A coupling is the size of eQVzz/h, for the isotope's tabulated quadrupole moment Q (Stone, IAEA, INDC(NDS)-0833, 2021)."], "caution": "Some of these results are doubtful; see the notes after them.", "values": {"sites": {"Ti": {"Vzz_1e21_V_per_m2": -0.5, "asymmetry": 0.14, "isotope": "49Ti", "quadrupole_coupling_size_MHz": 3.01, "highest_NQR_line_MHz": 0.643}, "Nb": {"Vzz_1e21_V_per_m2": 3.48, "asymmetry": 0.12, "Vzz_axis": "at right angles to c", "isotope": "93Nb", "quadrupole_coupling_size_MHz": 26.9, "highest_NQR_line_MHz": 4.48}, "Mo": {"Vzz_1e21_V_per_m2": -1.74, "asymmetry": 0.0, "isotope": "95Mo", "quadrupole_coupling_size_MHz": 0.926, "highest_NQR_line_MHz": 0.278}}}, "structure": {"cell": {"a": 9.758, "c": 3.268}, "sites": [["Ti", "8h", 0.344, 0.344, 0], ["Nb", "8i", 0.3358, 0, 0], ["Mo", "2a", 0, 0, 0]], "relaxed_in": "r²SCAN", "starting_structure": "a calculated one from the Alexandria database"}, "ground_state": {"method": "r²SCAN", "program": "dft", "energy_above_hull_meV_per_atom": 54, "magnetic_order": "none"}, "notes_on_the_results": {"notes": ["Among the atoms of Nb, Vzz lies along 2 different directions.", "By Löwdin's projections, Nb's d orbitals hold 4.53 electrons, and dxy + dx²−y² − (dxz + dyz)/2 − dz² is +0.02, with z along the axis of Vzz. These counts move charge from anions to cations, so they compare only between sites with like neighbours, and to about 0.03 electron. A positive imbalance makes Vzz more positive, but uneven p orbitals, which aren't counted, often outweigh it.", "At Ti and Mo, a coarser mesh of k-points may change the gradient by up to a quarter, or by 0.04 × 10²¹ V/m² where it is small."]}, "run_times": {"this_property": ["r²SCAN single point with electric field gradients (9 atoms, 2,592 k-points): 16 s on 16 vCPUs (AMD EPYC).", "r²SCAN single point with electric field gradients (9 atoms, 1,280 k-points): 29 s on 4 vCPUs (AMD EPYC).", "r²SCAN single point (9 atoms, 648 k-points): 22 s on 4 vCPUs (AMD EPYC).", "Together these used 7.7 vCPU-minutes."]}}